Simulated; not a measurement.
{"material": "amorphous SiO₂/largely crystalline HfO₂ with an oxide layer of 75% Dy and 25% La", "family": "dipole layers between amorphous silica and largely crystalline hafnia", "design": {"dopant": "La", "codopant": "Dy", "share": 75}, "added_cations_1e14_per_cm2": {"Dy": 5.44, "La": 1.81}, "method": "Learned potentials made this structure. NEP89 quenched the two films, and PET-MAD relaxed them, and then, with every mass set to 25 u, melted the middle of the stack at 5000 K, held it at 3200 K for 4.5 ps, cooled it to 1400 K in 9 ps and then to 100 K, and relaxed it. r²SCAN in our DFT code at 500 eV (PAW, Γ point, dipole correction) then relaxed it for up to 12 steps, towards 0.12 eV/Å. Atoms tagged 0 stayed where the potentials put them, and those tagged 2 moved as one body. The undoped stacks' and crystalline oxides' values were calculated beforehand in our DFT code, with the same PAW files. A threshold shift is the vacuum step of a blank, which is the same stack with a layer of HfO₂, less this stack's. The learned potential is poor for open 4f shells, so it melted Y in place of Dy, and only the DFT relaxation tells the two apart. There Dy is trivalent, with its 4f electrons held in the core, so their levels are left out of the gap.", "check_against_measurements": "This method missed its check: for six elements, differences between mean shifts were 0.32 V off, where 0.25 was allowed and predicting no change gives 0.44. That supports a large change's direction, and not its size. The other quantities are unchecked. Measured with Dy alone, in other stacks: about −0.25 V from a 1 nm cap, of which an unknown share reached the interface (Van Elshocht et al., Journal of Vacuum Science and Technology B 27, 209, 2009).", "limits": "There is no silicon channel, gate metal or fixed charge, and the layer was put at the interface by hand. The potentials have no explicit long-range electrostatics. PET-MAD's energies favour large dipoles more than r²SCAN's do, so it probably exaggerates differences between layers. The slab's free faces can set its gap. The melt's height is fixed by an assumed volume for each oxide, which the added thickness mostly repeats.", "note": "This is one small glass. Its step scatters from glass to glass by 0.6 to 1.2 V, depending on the layer, so only the mean of many is a prediction. A state's shares are as our DFT code divides it among the atoms, and another division would give other shares.", "caution": "Some of these results are doubtful; see the notes after them.", "zero_of_the_shifts": "The blank only adds HfO₂ to HfO₂, which should shift nothing, yet its vacuum step lies 0.26 ± 0.05 V from that of the stack with no layer, for an unknown cause. So the zero of these shifts is unsure by about that much, and those from the blank were mostly more negative than the measured ones.", "threshold_shift_of_all_cells_V": {"mean": -0.403, "standard_error": 0.076, "cells": 128, "mean_from_the_stack_with_no_layer": -0.138}, "r2SCAN": {"vacuum_step_hafnia_less_silica_eV": -1.261, "slab_gap_eV": 3.798, "highest_filled_state_shares": {"O": 0.94, "Si": 0.0, "Hf": 0.01, "Dy": 0.02, "La": 0.03}, "lowest_empty_state_shares": {"O": 0.39, "Si": 0.0, "Hf": 0.61, "Dy": 0.0, "La": 0.0}, "threshold_shift_V": 0.311, "largest_force_left_eV_per_angstrom": 0.111, "dopants": {"Dy": {"effective_coordination_number": 5.06, "oxygen_bond_angstrom": 2.251, "share_of_its_oxygens_on_Si": 0.17, "share_of_its_oxygens_on_Hf": 0.65}, "La": {"effective_coordination_number": 5.25, "oxygen_bond_angstrom": 2.422, "share_of_its_oxygens_on_Si": 0.3, "share_of_its_oxygens_on_Hf": 0.4}}, "Si_O_Si_bridges": 46, "oxygens_on_one_Si": 4, "O_O_bonds": 0}, "structure_from_the_learned_potentials": {"cell_angstrom": [10.5, 10.5, 29.0], "elements": "O O O O Si O O Si O O O Si O O Si O O Si O O O O O O O O O O Si O Si O Si O O Si O Si O O O O Si O Si O O Si O O Si Si Si O O Si O O O O O Si Si O Si Si O Si Si Si O O O O O O O O O O Hf Hf Hf Hf Hf O Hf O O Hf Hf O O O O O O O O Hf O O O Hf Hf O Hf O O Hf Hf O Hf O O Hf O O O O O O Hf O O Hf Hf Hf O O Hf Hf Hf O Hf O O O O O O O O O Dy O La Dy O O O O Dy O O Dy Dy O La O O Dy O O", "tags": "01000010101100001000110010110110011101110110101010101000111111100011011021212121222121112212122222112212122111122221211112211211211122221111122111111111111111111111", "positions_angstrom": [[1.927, 1.31, 7.647], [8.381, 8.611, 12.357], [3.949, 4.829, 5.876], [0.362, 1.265, 5.526], [1.901, 1.433, 6.014], [4.692, 8.739, 5.392], [4.163, 3.683, 12.735], [2.369, 4.428, 6.006], [1.173, 1.645, 12.352], [0.579, 6.617, 7.45], [10.017, 6.46, 11.888], [7.356, 4.6, 11.771], [9.398, 4.539, 7.227], [5.057, 4.369, 8.076], [8.849, 8.543, 6.072], [2.846, 0.21, 5.5], [0.853, 9.45, 11.996], [0.757, 1.27, 8.763], [10.086, 7.746, 5.35], [2.122, 8.178, 5.871], [9.315, 0.518, 12.377], [8.869, 4.209, 11.283], [7.41, 8.107, 5.439], [7.438, 3.297, 8.452], [5.308, 2.817, 10.158], [5.612, 6.641, 6.685], [4.939, 7.924, 9.554], [2.599, 8.326, 10.45], [5.364, 5.053, 6.646], [0.896, 4.186, 11.848], [4.252, 2.795, 11.399], [6.166, 9.104, 7.51], [8.04, 3.655, 6.975], [2.834, 2.816, 10.639], [0.112, 5.21, 9.552], [9.105, 8.368, 9.237], [9.86, 1.13, 7.959], [0.385, 0.294, 12.792], [4.576, 1.278, 11.971], [0.482, 2.46, 9.837], [2.357, 2.89, 5.452], [8.681, 9.784, 9.967], [8.519, 7.133, 11.717], [6.804, 4.389, 6.164], [1.341, 2.755, 11.188], [1.598, 4.3, 7.461], [4.676, 9.203, 11.827], [5.981, 8.136, 6.202], [6.875, 0.214, 11.541], [1.528, 5.65, 5.251], [5.314, 0.052, 11.202], [9.491, 1.085, 6.372], [6.104, 3.866, 9.235], [8.904, 10.156, 5.92], [3.611, 9.394, 7.698], [0.962, 7.053, 5.932], [6.573, 4.927, 10.365], [0.161, 8.207, 9.645], [8.284, 7.246, 10.098], [1.238, 0.04, 9.691], [7.48, 6.128, 12.456], [8.314, 10.047, 11.544], [4.088, 7.91, 10.966], [8.875, 8.168, 7.646], [4.966, 9.235, 8.589], [0.256, 5.11, 7.965], [4.098, 6.608, 11.833], [10.226, 5.042, 11.101], [3.306, 9.262, 6.098], [1.23, 9.116, 10.437], [5.121, 0.013, 9.582], [8.444, 2.309, 6.152], [2.548, 6.493, 23.687], [0.755, 8.348, 17.893], [2.544, 1.244, 23.69], [2.762, 9.462, 16.13], [6.046, 8.933, 23.746], [8.213, 2.974, 18.548], [4.293, 1.283, 21.736], [7.762, 8.156, 18.079], [9.547, 5.122, 22.215], [4.296, 2.536, 23.32], [0.797, 7.785, 23.317], [9.514, 4.353, 18.05], [7.795, 7.786, 23.317], [2.54, 0.063, 20.084], [0.771, 6.83, 19.57], [2.126, 3.5, 16.305], [7.795, 1.286, 21.735], [0.796, 2.535, 23.318], [0.976, 1.419, 19.575], [2.547, 8.933, 23.749], [4.155, 5.089, 18.084], [0.798, 4.007, 21.929], [0.792, 1.284, 21.734], [2.546, 3.684, 23.747], [9.545, 6.49, 23.688], [7.793, 6.535, 21.733], [6.303, 0.318, 14.283], [2.664, 9.277, 18.223], [6.044, 6.492, 23.687], [9.546, 3.681, 23.741], [6.023, 7.844, 19.908], [2.548, 10.372, 22.22], [9.426, 9.38, 18.304], [6.046, 1.243, 23.69], [6.046, 5.122, 22.216], [5.198, 7.922, 14.449], [9.53, 5.407, 20.017], [7.751, 6.692, 19.618], [4.323, 1.349, 19.672], [7.796, 9.258, 21.93], [6.046, 10.372, 22.22], [9.547, 8.93, 23.741], [6.047, 3.684, 23.744], [7.58, 1.536, 19.646], [4.294, 6.533, 21.73], [2.534, 7.835, 19.71], [9.559, 7.95, 19.814], [4.327, 0.108, 18.125], [6.082, 5.375, 20.052], [4.296, 4.006, 21.93], [4.296, 7.784, 23.317], [9.689, 6.819, 15.332], [2.823, 2.548, 19.247], [7.796, 2.536, 23.318], [5.982, 9.256, 18.467], [4.772, 9.721, 15.082], [4.296, 9.256, 21.931], [7.832, 5.599, 17.85], [2.335, 4.21, 18.192], [4.322, 6.558, 19.559], [9.548, 10.371, 22.218], [0.8, 9.258, 21.931], [2.546, 5.121, 22.217], [7.796, 4.008, 21.928], [6.035, 0.083, 20.137], [9.38, 9.654, 16.325], [5.824, 2.54, 19.268], [9.623, 0.404, 19.884], [2.438, 5.346, 20.052], [9.546, 1.239, 23.69], [0.795, 6.532, 21.733], [0.804, 5.605, 17.841], [5.516, 2.389, 14.124], [2.019, 6.683, 14.891], [4.117, 5.962, 14.004], [7.669, 0.62, 15.931], [9.642, 3.846, 16.189], [0.472, 3.174, 18.872], [6.476, 2.425, 16.118], [6.832, 3.532, 12.792], [6.183, 4.087, 17.505], [3.816, 1.087, 14.848], [0.666, 0.079, 14.363], [1.988, 1.244, 15.816], [0.706, 8.435, 15.496], [5.915, 5.339, 15.621], [7.33, 7.073, 15.683], [4.365, 8.017, 18.035], [7.677, 0.216, 18.168], [0.568, 5.14, 15.271], [1.218, 0.466, 17.846], [6.208, 9.44, 16.428]]}, "structure_after_r2SCAN": {"cell_angstrom": [10.5, 10.5, 29.0], "elements": "O O O O Si O O Si O O O Si O O Si O O Si O O O O O O O O O O Si O Si O Si O O Si O Si O O O O Si O Si O O Si O O Si Si Si O O Si O O O O O Si Si O Si Si O Si Si Si O O O O O O O O O O Hf Hf Hf Hf Hf O Hf O O Hf Hf O O O O O O O O Hf O O O Hf Hf O Hf O O Hf Hf O Hf O O Hf O O O O O O Hf O O Hf Hf Hf O O Hf Hf Hf O Hf O O O O O O O O O Dy O La Dy O O O O Dy O O Dy Dy O La O O Dy O O", "tags": "01000010101100001000110010110110011101110110101010101000111111100011011021212121222121112212122222112212122111122221211112211211211122221111122111111111111111111111", "positions_angstrom": [[1.927, 1.31, 7.647], [8.341, 8.528, 12.291], [3.949, 4.829, 5.876], [0.362, 1.265, 5.526], [1.901, 1.433, 6.014], [4.692, 8.739, 5.392], [4.2, 3.574, 12.672], [2.369, 4.428, 6.006], [1.152, 1.558, 12.333], [0.579, 6.617, 7.45], [10.042, 6.409, 11.848], [7.379, 4.492, 11.701], [9.398, 4.539, 7.227], [5.057, 4.369, 8.076], [8.849, 8.543, 6.072], [2.846, 0.21, 5.5], [0.82, 9.358, 11.923], [0.757, 1.27, 8.763], [10.086, 7.746, 5.35], [2.122, 8.178, 5.871], [9.283, 0.434, 12.358], [8.892, 4.163, 11.167], [7.41, 8.107, 5.439], [7.438, 3.297, 8.452], [5.288, 2.754, 10.086], [5.612, 6.641, 6.685], [4.992, 7.917, 9.543], [2.659, 8.366, 10.401], [5.364, 5.053, 6.646], [0.856, 4.106, 11.91], [4.256, 2.708, 11.332], [6.166, 9.104, 7.51], [8.04, 3.655, 6.975], [2.809, 2.763, 10.625], [0.212, 5.175, 9.555], [9.153, 8.306, 9.219], [9.86, 1.13, 7.959], [0.358, 0.191, 12.729], [4.559, 1.203, 11.912], [0.458, 2.443, 9.848], [2.357, 2.89, 5.452], [8.757, 9.716, 9.94], [8.529, 7.047, 11.667], [6.804, 4.389, 6.164], [1.33, 2.686, 11.192], [1.598, 4.3, 7.461], [4.704, 9.122, 11.855], [5.981, 8.136, 6.202], [6.886, 0.156, 11.363], [1.528, 5.65, 5.251], [5.309, -0.021, 11.182], [9.491, 1.085, 6.372], [6.091, 3.835, 9.216], [8.904, 10.156, 5.92], [3.611, 9.394, 7.698], [0.962, 7.053, 5.932], [6.547, 4.888, 10.35], [0.216, 8.134, 9.582], [8.326, 7.163, 10.048], [1.222, 0.024, 9.673], [7.525, 6.011, 12.416], [8.304, 9.974, 11.484], [4.108, 7.843, 10.93], [8.875, 8.168, 7.646], [4.966, 9.235, 8.589], [0.256, 5.11, 7.965], [4.059, 6.489, 11.693], [10.248, 4.994, 11.067], [3.306, 9.262, 6.098], [1.254, 9.078, 10.369], [5.036, 0.001, 9.581], [8.444, 2.309, 6.152], [2.636, 6.061, 23.196], [0.848, 7.878, 17.408], [2.632, 0.812, 23.199], [2.841, 9.056, 15.67], [6.134, 8.501, 23.255], [8.329, 2.64, 18.234], [4.381, 0.851, 21.245], [7.844, 7.748, 17.646], [9.635, 4.69, 21.725], [4.384, 2.104, 22.829], [0.885, 7.353, 22.826], [9.638, 3.937, 17.544], [7.883, 7.354, 22.826], [2.625, -0.353, 19.596], [0.85, 6.394, 19.101], [2.191, 3.217, 15.769], [7.883, 0.854, 21.244], [0.884, 2.103, 22.827], [1.049, 0.991, 19.102], [2.635, 8.501, 23.258], [4.23, 4.702, 17.61], [0.886, 3.575, 21.438], [0.88, 0.852, 21.243], [2.635, 3.252, 23.256], [9.633, 6.058, 23.197], [7.881, 6.103, 21.242], [6.359, 0.117, 13.911], [2.755, 8.823, 17.737], [6.132, 6.06, 23.197], [9.634, 3.249, 23.25], [6.102, 7.407, 19.439], [2.637, 9.94, 21.73], [9.54, 8.97, 17.844], [6.134, 0.811, 23.199], [6.134, 4.69, 21.726], [5.328, 7.576, 14.168], [9.628, 4.996, 19.55], [7.86, 6.279, 19.142], [4.405, 0.912, 19.172], [7.884, 8.826, 21.439], [6.134, 9.94, 21.729], [9.635, 8.498, 23.25], [6.135, 3.252, 23.253], [7.675, 1.118, 19.177], [4.382, 6.101, 21.24], [2.631, 7.398, 19.231], [9.658, 7.548, 19.348], [4.403, -0.336, 17.636], [6.19, 4.928, 19.532], [4.384, 3.574, 21.439], [4.384, 7.352, 22.827], [9.727, 6.351, 14.837], [2.925, 2.028, 18.48], [7.885, 2.104, 22.827], [6.083, 8.835, 17.994], [4.877, 9.434, 14.664], [4.384, 8.824, 21.44], [7.976, 5.206, 17.37], [2.412, 3.826, 17.677], [4.404, 6.146, 19.074], [9.636, 9.939, 21.727], [0.888, 8.826, 21.44], [2.635, 4.689, 21.726], [7.884, 3.576, 21.438], [6.115, -0.356, 19.644], [9.377, 9.098, 15.866], [5.908, 2.114, 18.872], [9.713, -0.022, 19.446], [2.53, 4.894, 19.576], [9.634, 0.807, 23.199], [0.883, 6.1, 21.242], [0.868, 5.195, 17.411], [5.585, 2.235, 14.04], [1.987, 6.253, 14.582], [4.132, 5.693, 13.882], [7.817, 0.241, 15.482], [9.769, 3.344, 15.715], [0.586, 2.75, 18.389], [6.644, 2.018, 15.918], [6.898, 3.348, 12.643], [6.297, 3.726, 17.234], [3.93, 0.816, 14.64], [0.641, -0.087, 14.268], [2.09, 0.959, 15.569], [0.742, 8.012, 15.097], [5.99, 4.836, 15.26], [7.436, 6.656, 15.276], [4.468, 7.583, 17.542], [7.823, -0.186, 17.706], [0.55, 4.669, 14.584], [1.149, -0.053, 17.422], [6.33, 9.129, 15.981]]}, "notes_on_the_results": {"known_limit": "Where our DFT code holds a lanthanide's 4f shell in the core, it uses pslibrary's PAW files with an added f projector. That projector was set by agreement with VASP, so a repeat in VASP isn't wholly independent. "}, "run_times": ["melt and quench of 2 cells with the learned potential PET-MAD, 64 runs (164 atoms): 2,496 to 7,906 s each on 4 vCPUs (AMD EPYC, Intel Xeon).", "r²SCAN relaxation in our DFT code, 128 runs (164 atoms): 144 to 1,318 s each on 16 vCPUs (AMD EPYC, Intel Xeon).", "HSE06 single point in our DFT code, 4 runs (164 atoms): 440 to 667 s each on 16 vCPUs (AMD EPYC)."]}